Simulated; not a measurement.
{"formula": "HgBe2In2Cl6", "space_group": "P-1", "property": "orbital make-up of the electronic states", "method": {"name": "r²SCAN+rVV10, with Löwdin's projections of the states", "program": "our DFT code", "known_error": "In our tests on 61 crystals, our DFT code and VASP agreed within 0.05 eV on a centre and 1 point on a share nine times in ten, but another choice of orbitals often changes a share by 10 to 60% of itself, and typically moves a centre by 0.1 eV, or by 0.3 for an early metal's d and 0.7 for a metal's p."}, "notes": ["Our DFT code projects the states on free atoms' orbitals, made orthogonal by Löwdin's method, and our own script averages over energy, so counts and shares are approximate.", "A shell's centre is the mean energy of the middle 80% of its filled states, over all its element's atoms, and its marks are the means around their 10% and 90% points. Its count includes its share of the bonds, so a formally empty shell has one too.", "Energies are from the valence-band top, and states are counted down to −17 eV. A shell may have gaps between its marks, so its centre is a mean and needn't be a level. Weight in a distant band can pull a mark far out, and the centre too.", "The shares of the highest filled and the lowest empty state are means over any states that are degenerate with them. Those within 0.3 eV can differ, since a flatter band nearby can outweigh that state.", "The rest of the states lies in shells that aren't named, such as most elements' outer s, or in no orbital, as between the atoms. Most metals' empty p shells aren't projected on, so their neighbours' counts and shares take in part of that weight.", "These states are calculated without spin–orbit coupling, which would split Hg 5d and In 5p.", "The remaining notes are on the crystal's structure and ground state.", "The gap of a halide in r²SCAN+rVV10 is typically 25 to 35% too narrow, by our tests."], "caution": "The crystal's structure or ground state is in some doubt; see the notes after the results.", "structure": {"cell": {"a": 6.574, "b": 8.643, "c": 6.2, "alpha": 82.99, "beta": 79.62, "gamma": 52.08}, "sites": [["Hg", "1a", 0, 0, 0], ["Be", "2i", 0.2827, 0.1607, 0.4198], ["In", "2i", 0.2638, 0.5885, 0.839], ["Cl", "2i", -0.0707, 0.3272, 0.5878], ["Cl", "2i", 0.2752, 0.244, 0.104], ["Cl", "2i", 0.5677, 0.1356, 0.5484]], "relaxed_in": "r²SCAN+rVV10", "starting_structure": "a calculated one from the Alexandria database"}, "values": {"filled_shells": {"Hg 5d": {"electrons_per_atom": 10.0, "centre_eV": -5.46, "lower_mark_eV": -5.9, "upper_mark_eV": -5.1}, "In 5s": {"electrons_per_atom": 1.8, "centre_eV": -2.86, "lower_mark_eV": -5.9, "upper_mark_eV": -0.3}, "In 5p": {"electrons_per_atom": 1.0, "centre_eV": null, "lower_mark_eV": null, "upper_mark_eV": -1.0}, "Cl 3p": {"electrons_per_atom": 5.4, "centre_eV": -3.57, "lower_mark_eV": -5.6, "upper_mark_eV": -2.1}}, "shares_within_0.3_eV_of_the_valence_band_top_percent": {"In 5s": 49, "Cl 3p": 22, "In 5p": 9, "the rest": 20}, "shares_within_0.3_eV_of_the_conduction_band_bottom_percent": {"In 5p": 79, "Cl 3p": 5, "In 5s": 2, "the rest": 13}, "shares_of_the_highest_filled_state_percent": {"In 5s": 52, "Cl 3p": 21, "In 5p": 9, "the rest": 18}, "shares_of_the_lowest_empty_state_percent": {"In 5p": 81, "Cl 3p": 5, "In 5s": 1, "the rest": 13}}, "ground_state": {"method": "r²SCAN+rVV10", "program": "our DFT code", "energy_above_hull_meV_per_atom": 42, "magnetic_order": "none"}, "notes_on_the_results": {"notes": ["Part of In 5p lies far down, among the s bands, which pull its lower mark down to −13.2 eV, and can pull its centre too, which comes out at −4.13 eV, so neither is given as a value.", "The remaining notes are on the crystal's structure and ground state.", "The crystal's relaxation moved far from the starting structure."]}, "run_times": {"this_property": ["Our DFT code, r²SCAN+rVV10 single point with density of states (11 atoms, 4×4×4 k-mesh, 648-point k-mesh for the density of states): 43 s on 16 vCPUs (Intel Xeon)."]}}